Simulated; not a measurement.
{"formula": "BaAgSb", "space_group": "P6_3/mmc", "property": "point defect", "of": {"defect": "Ba vacancy"}, "method": {"name": "HSE06 supercell at one k-point, with the atoms held where r²SCAN+rVV10 left them after a search in PBEsol, and corrected for its size", "program": "VASP 6.6.1, with our DFT code for the band gap and the permittivities, and pydefect 0.10.1 for the correction", "known_error": "This sort of defect wasn't checked systematically, but donors' levels deeper than 0.1 eV were 0.3 eV from measured ones on average, and anion vacancies' 0.5 eV."}, "notes": ["Charges from +2 to −2 were calculated, in a supercell of 48 atoms whose images lie 9.7 Å apart. There, at one mean-value k-point, away from Γ, VASP relaxed 17 defect structures with PBEsol, and then, with r²SCAN+rVV10, the best at each charge that the defect held. A relaxation stops, often at its first step in the second functional, once it is predicted to gain under 4 meV more in the first or 8 meV in the second, and that gain is counted. One that runs out of steps may have up to 50 meV left. The size correction (after Kumagai and Oba) uses a static permittivity of 19 to 20 by axis.", "The remaining notes are on the crystal's structure and ground state.", "With spin–orbit coupling a gap in r²SCAN+rVV10 is usually too narrow, so it needn't be nearer the real one than the gap without."], "caution": "Some of these results are doubtful; see the notes after them.", "structure": {"cell": {"a": 4.843, "c": 9.202}, "sites": [["Ba", "2a", 0, 0, 0], ["Ag", "2c", "1/3", "2/3", 0.25], ["Sb", "2d", "1/3", "2/3", 0.75]], "relaxed_in": "r²SCAN+rVV10", "starting_structure": "a calculated one from the Materials Project"}, "values": {"stable_charges": null, "transition_levels": null}, "ground_state": {"method": "r²SCAN+rVV10", "program": "our DFT code", "energy_above_hull_meV_per_atom": 0, "magnetic_order": "none"}, "notes_on_the_results": {"notes": ["VASP then ran HSE06 on two of the defect's structures and on the perfect cell, with the atoms held. Those are the states that were stable in r²SCAN or might become so, and the hybrid hasn't tested any other charge. The valence-band top is the perfect cell's highest level, moved by r²SCAN's step from its k-point to the true top, and the gap of 0.5 eV is HSE06's by our DFT code. These values leave out spin–orbit coupling, which narrows the ground state's gap by 0.16 eV.", "Its levels in HSE06 aren't settled, since not every run finished soundly.", "Counting from the valence-band top, the study from r²SCAN+rVV10's energies, in the same gap, has (0/−1) shallow, under 0.01 eV from the valence-band top by a hydrogen-like model; (−1/−2) shallow, about 0.022 eV from the valence-band top by a hydrogen-like model.", "These further numbers aren't settled. HSE06 has only a state at a charge of −2, and so no level.", "The remaining notes are on the crystal's structure and ground state.", "In r²SCAN+rVV10, a gap as narrow as this crystal's is often half the real one, or less."]}, "run_times": {"this_property": ["Our DFT code, r²SCAN single point, 2 runs (6 atoms): 6 s (75 k-points) and 8 s (256 k-points) on 4 vCPUs (AMD EPYC).", "Our DFT code, r²SCAN single point with band energies, 4 runs (6 atoms): from 5 s (144 k-points, bands at 4 k-points) to 11 s (196 k-points, bands at 84 k-points) on 4 vCPUs (AMD EPYC), summing to 30 s.", "Our DFT code, HSE06 single point (6 atoms, 108 k-points): 20 s on 16 vCPUs (AMD EPYC).", "Our DFT code, r²SCAN DFPT Γ-point phonons, permittivity and Born charges with their ground state (6 atoms, 196 k-points, 726-point k-mesh for the density and further k-points of its own for the field's response): 65 s on 16 vCPUs (AMD EPYC).", "pydefect, finite-size charge corrections, 18 runs: 2 to 4 s each on 4 vCPUs, summing to 43 s.", "Its runs, timed or not, include those on the perfect crystal, and the semilocal search for the defect's structures."]}}